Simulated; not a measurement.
{"formula": "Pm6NiSi2S14", "space_group": "P3", "property": "electric field gradients and quadrupole couplings", "method": {"name": "r²SCAN", "program": "our DFT code", "known_error": "In our tests on 74 crystals, none a known magnet or with a U, 83 quadrupole couplings lay typically 10% from the measured ones, but small ones can be far off, and in four salts with nearly degenerate d orbitals Fe's Mössbauer splittings were mostly 1.6 to 3 times too large."}, "notes": ["The gradients are for atoms at rest. Vzz is the tensor's principal value of largest size. A coupling is the size of eQVzz/h, for the isotope's tabulated quadrupole moment Q (Stone, IAEA, INDC(NDS)-0833, 2021). A site's number counts its element's sites in the structure's order.", "The gradient at Ni is less sure than the known error says. In our repeats of gradients over 0.3 × 10²¹ V/m² that passed our other checks, our DFT code's and VASP's sizes differed by over a quarter at 17 of 48 sites of Ni and 12 of 44 of Ir, against 4% of all others.", "The gradients are those of the magnetic state, whose order, uneven filling of the orbitals or slight distortion can give a site a gradient or an asymmetry that the structure's symmetry forbids. Where it makes a site's atoms differ, the largest is given. An NQR line leaves out the hyperfine field of that order, which would split it.", "Any hyperfine field from the 4f moments of Pm is left out.", "The remaining notes are on the crystal's structure and ground state.", "Pm is calculated as trivalent, with its 4f electrons held in the core, so their moment and levels are left out. Its PAW file is pslibrary's, regenerated with an added f projector that was set by agreement with VASP.", "r²SCAN can choose the wrong magnetic order, or give one to a crystal that really has none."], "caution": "Some of these results are doubtful; see the notes after them.", "values": {"sites": {"Pm1": {"Vzz_1e21_V_per_m2": null}, "Pm2": {"Vzz_1e21_V_per_m2": null}, "Ni": {"Vzz_1e21_V_per_m2": 0.81, "asymmetry": 0.0, "isotope": "61Ni", "quadrupole_coupling_size_MHz": 3.18, "highest_NQR_line_MHz": 1.59}, "Si1": {"Vzz_1e21_V_per_m2": -0.89, "asymmetry": 0.0}, "Si2": {"Vzz_1e21_V_per_m2": -1.08, "asymmetry": 0.0}, "S1": {"Vzz_1e21_V_per_m2": 8.74, "asymmetry": 0.0, "Vzz_axis": "along c (towards a neighbouring Si)", "isotope": "33S", "quadrupole_coupling_size_MHz": 14.7, "highest_NQR_line_MHz": 7.33}, "S2": {"Vzz_1e21_V_per_m2": 9.01, "asymmetry": 0.0, "Vzz_axis": "along c (towards a neighbouring Si)", "isotope": "33S", "quadrupole_coupling_size_MHz": 15.1, "highest_NQR_line_MHz": 7.56}, "S3": {"Vzz_1e21_V_per_m2": 4.52, "asymmetry": 0.41, "Vzz_axis": "at 14° to its shortest bond (to Ni)", "isotope": "33S", "quadrupole_coupling_size_MHz": 7.58, "highest_NQR_line_MHz": 3.89}, "S4": {"Vzz_1e21_V_per_m2": 9.8, "asymmetry": 0.14, "Vzz_axis": "towards a neighbouring Si", "isotope": "33S", "quadrupole_coupling_size_MHz": 16.5, "highest_NQR_line_MHz": 8.25}, "S5": {"Vzz_1e21_V_per_m2": 4.22, "asymmetry": 0.46, "Vzz_axis": "towards a neighbouring Ni", "isotope": "33S", "quadrupole_coupling_size_MHz": 7.08, "highest_NQR_line_MHz": 3.66}, "S6": {"Vzz_1e21_V_per_m2": 9.76, "asymmetry": 0.19, "Vzz_axis": "towards a neighbouring Si", "isotope": "33S", "quadrupole_coupling_size_MHz": 16.4, "highest_NQR_line_MHz": 8.24}}}, "structure": {"cell": {"a": 10.086, "c": 5.701}, "sites": [["Pm", "3d", 0.1255, 0.3553, 0], ["Pm", "3d", 0.3561, 0.2313, 0.5009], ["Ni", "1a", 0, 0, 0.2693], ["Si", "1b", "1/3", "2/3", 0.4109], ["Si", "1c", "2/3", "1/3", 0.9174], ["S", "1b", "1/3", "2/3", 0.7781], ["S", "1c", "2/3", "1/3", 0.2842], ["S", "3d", 0.0832, 0.2416, 0.5022], ["S", "3d", 0.1106, 0.5868, 0.2687], ["S", "3d", 0.2407, 0.1547, 0.0327], ["S", "3d", 0.5225, 0.1109, 0.774]], "relaxed_in": "r²SCAN", "starting_structure": "a guess, made by putting other elements into another crystal's structure, and relaxing or resizing it with learned potentials"}, "ground_state": {"method": "r²SCAN", "program": "our DFT code", "energy_above_hull_meV_per_atom": 0, "magnetic_order_without_4f_moments": "ferromagnetic", "kind_of_order_is_decided_in_this_method": false}, "notes_on_the_results": {"notes": ["In 10²¹ V/m², Vzz comes out as +8.72 (asymmetry 0.99) at Pm1 and −10.9 (asymmetry 0.89) at Pm2. That isn't given as a value, since the 4f electrons are frozen as a round shell, which leaves out their own gradient.", "By Löwdin's projections, S2's p orbital along the axis of Vzz holds 1.37 electrons, and the two across it 1.69 each on average; S4's p orbital along the axis of Vzz holds 1.38 electrons, and the two across it 1.66 each on average; S6's p orbital along the axis of Vzz holds 1.38 electrons, and the two across it 1.66 each on average. These counts move charge from anions to cations, so they compare only between sites with like neighbours, and to about 0.03 electron. In our tests such counts followed large changes of a gradient, but not always those of about 10%.", "Where the asymmetry is near 1, Vzz's sign and axis say little.", "The remaining notes are on the crystal's structure and ground state.", "The magnetic order is undecided, since the lowest states are too close to rank with confidence.", "The gap depends on the order: in r²SCAN and on the same k-points, another state, with opposed spins and no net moment, has a gap that is 0.06 eV wider.", "Without a U, the gap in r²SCAN of a compound with moments on an open d shell can be several times too narrow."]}, "run_times": {"this_property": ["Our DFT code, r²SCAN single point with electric field gradients (23 atoms, 112 k-points, spin-polarised): 54 s on 16 vCPUs (Intel Xeon).", "Our DFT code, r²SCAN single point (23 atoms, 112 k-points, spin-polarised): 1.8 min on 16 vCPUs (Intel Xeon).", "Together these used 43 vCPU-minutes."]}}